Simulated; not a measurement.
{"formula": "ZnWN2", "space_group": "P6_3/mmc", "property": "point defect", "of": {"defect": "interstitial W"}, "method": {"name": "r²SCAN supercell at one k-point, searched from several starting structures in PBEsol, corrected for its size, and set against HSE06's band edges", "program": "VASP 6.6.1, with our DFT code for the band edges and the permittivity, and pydefect 0.10.1 for the correction"}, "notes": ["Charges from +4 to 0 were calculated, in a supercell of 96 atoms whose images lie 10.1 Å apart. There, at one mean-value k-point, away from Γ, VASP relaxed 13 defect structures with PBEsol, and then, with r²SCAN, the best at each charge that the defect held. A relaxation stops, often at its first step in the second functional, once it is predicted to gain under 4 meV more in the first or 8 meV in the second, and that gain is counted. One that runs out of steps may have up to 50 meV left. The size correction (after Kumagai and Oba) uses a static permittivity of 18 to 36 by axis.", "Each charge's spin was chosen at a k-point that splits degenerate levels, and in PBEsol unless another came close there, so a higher one may be the true one. Only its likeliest places were calculated, so a lower one may have been missed. Only the nearest neighbours are listed, so longer bonds may be left out."], "caution": "Some of these results are doubtful; see the notes after them.", "structure": {"cell": {"a": 2.904, "c": 10.768}, "sites": [["Zn", "2a", 0, 0, 0], ["W", "2c", "1/3", "2/3", 0.25], ["N", "4f", "1/3", "2/3", 0.6294]], "relaxed_in": "r²SCAN", "starting_structure": "a calculated one from the Open Quantum Materials Database"}, "values": {"host_band_gap_eV": 0.96, "stable_charges": [2, 1, 0], "further_charges_may_be_stable": true, "transition_levels": [{"charges": "+2/+1", "above_valence_band_eV": 0.55, "below_conduction_band_eV": 0.41}, {"charges": "+1/0", "above_valence_band_eV": 0.8, "below_conduction_band_eV": 0.16}], "formation_energy_with_fermi_level_at_valence_band_top_eV": {"+2": 8.2, "+1": 8.75, "0": 9.55}, "formation_energy_with_fermi_level_in_mid_gap_eV": 9.16, "growth_for_these_energies": {"chemical_potentials_from_elements_at_0_K_eV": {"W": -0.23}, "in_equilibrium_with": ["the phases into which the crystal would decompose, in its place", "elemental Zn", "solid W₂N₃ from the Materials Project", "solid Zn₃WN₄ from the Materials Project"]}, "unpaired_electrons": {"+2": 0, "+1": 1, "0": 0}, "capture_of_a_carrier": {"charge_before": 1, "captures": "hole", "zero_phonon_line_eV": 0.55, "relaxation_energy_eV": 0.16, "mean_phonon_energy_meV": 69, "huang_rhys_factor": 2.2, "classical_barrier_to_nonradiative_capture_eV": 0.25, "emission_peak_if_radiative_eV": 0.4, "emission_width_at_300_K_eV": 0.26}}, "ground_state": {"method": "r²SCAN", "program": "our DFT code", "energy_above_hull_meV_per_atom": 35, "magnetic_order": "none"}, "notes_on_the_results": {"notes": ["Aligned by the mean electrostatic potential, HSE06's valence-band top lies 0.26 eV below r²SCAN's, and its conduction-band bottom 0.21 eV above r²SCAN's, whose gap is 0.48 eV with the supercell's settings. These values leave out spin–orbit coupling, which hardly changes the ground state's gap. Unless it is said below, a deep level stays put while those edges move, so its depth changes by that edge's shift.", "At a charge of +2, it has 3 N at 1.91 to 2.01 Å, and one Zn atom has moved 1.7 Å away from it. At a charge of +1, with one unpaired electron and 47% of the atoms' spin on one W, it has 3 N at 1.92 to 2.04 Å, and one Zn atom has moved 1.6 Å away from it. At a charge of 0, it has 4 N at 1.82 to 2.21 Å, and 2 Zn atoms have moved 0.8 Å away from it.", "By these energies the crystal can't form from N₂ at 1000 K and 1 bar (−1.03 eV for N), so, of the growths that its competing phases allow, the one that needs the least of that gas is taken, whether or not it is the best. These energies put the crystal 35 meV per atom above its competing phases of other formulas, so it is taken as level with them, which narrows the chemical potentials' range or fixes them. From its element at 0 K, whatever else that would form, it costs 0.23 eV less.", "At a charge of +1 the defect can capture a hole from the valence-band top, which frees 0.55 eV. The atoms then move, by 0.9 amu^½ Å in mass-weighted distance, and give 0.16 eV to phonons, so the emission peaks at 0.40 eV. Of that relaxation, 0.07 eV is the correction for the cell's size, mostly for the ions' polarisation beyond it. The motion and its forces are only those within the cell. By the forces that set off that motion, the phonons' mean energy is 69 meV, and so the Huang–Rhys factor is 2.2. That makes the band 0.24 eV wide at half its height in the cold, and 0.26 eV at 300 K. The two states' parabolas cross 0.25 eV up, which is the classical barrier to capture without light. Any error in HSE06's gap passes into these energies. Stiff modes rule the phonons' mean energy, so the Huang–Rhys factor is a lower bound. This isn't the light of a transition within W's own d or f shells, which wasn't calculated. In our tests in GaN, this method's emission peaks were 0.15 to 0.9 eV too low.", "Where W has a partly filled d or f shell, its levels are less sure, since r²SCAN misplaces such a shell. No run was made at a negative charge, since the search stops where PBEsol shows no level of the defect's own for more electrons, so such a state isn't ruled out.", "The remaining notes are on the crystal's structure and ground state.", "Another structure of this formula, one built by analogy with a form of ZnMoN₂, in space group P6_3mc, lies 24 meV per atom below the crystal.", "In r²SCAN, a gap as narrow as this crystal's is often half the real one, or less."], "on_the_method": {"known_error": "This sort of defect wasn't checked systematically, but donors' levels deeper than 0.1 eV were 0.4 eV from measured ones on average, and anion vacancies' 0.6 eV; formation energies were 0.5 eV off for Schottky and Frenkel pairs, nearly all in halides, and a like calculation of neutral oxygen vacancies was 0.8 eV off."}}, "run_times": {"this_property": ["Our DFT code, r²SCAN single point (8 atoms, 192 k-points): 8 s on 4 vCPUs (Intel Xeon Platinum 8375C).", "Our DFT code, HSE06 single point with band energies (8 atoms, 243 k-points, bands at 2 k-points): 37 s on 16 vCPUs (AMD EPYC).", "Our DFT code, HSE06 single point (8 atoms, 243 k-points): 33 s on 16 vCPUs (Intel Xeon).", "Our DFT code, r²SCAN single point with band energies (8 atoms, 300 k-points, bands at 4 k-points): 6 s on 4 vCPUs (AMD EPYC).", "Our DFT code, r²SCAN DFPT Γ-point phonons, permittivity and Born charges with their ground state (8 atoms, 243 k-points, further k-points of its own for the field's response): 15 s on 16 vCPUs (AMD EPYC).", "pydefect, finite-size charge corrections, 17 runs: 2 to 3 s each on 4 vCPUs, summing to 37 s.", "Its runs, timed or not, include those on the perfect crystal, and any on an element, but not those behind its hull of competing phases."]}}